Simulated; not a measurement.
{"series": "GaSe-type GaInS₂ (S–Ga–In–S from the bottom) on one layer, parallel, on a common lattice", "what_changes": "the lower layer", "about": "These values are gathered from the members' own records, and the series may have further members that aren't given here. A pair of members is compared in the methods that have both. The methods disagree on it if two put it in opposite orders, each by more than any stated margin, and it's otherwise too close to tell if one is within that margin. Signs are counted likewise. A percentage is null where the mean size is within the margin. Agreement between methods doesn't show that they're right.", "quantities": [{"quantity": "the size of the change in the potential's step between the two hollow stackings, in mV", "methods_and_checks": ["Plane-wave PAW DFT in VASP, for free-standing layers with static nuclei, each in its method's own structure. Any values in HSE06 or the RPA are instead single points on the r²SCAN+rVV10 structures. Each layer's type of structure is assumed, and it may never have been made in that form. r²SCAN+rVV10's steps are 10% off measured ones in bilayers and 20% in thicker stacks, for BN and dichalcogenides. It puts MoS₂'s above those of WS₂, MoSe₂ and WSe₂, where the one study of all four puts it lowest. Barriers, binding energies and gaps weren't checked against measurements, and the one wall's width that was is 51% too large. "], "members": [{"member": "GaSe", "r²SCAN+rVV10": 16.7, "LDA": 44.6, "HSE06-D3(BJ)": 10.0}, {"member": "GaSe-type GaInS₂ (S–Ga–In–S from the bottom)", "r²SCAN+rVV10": 0.2, "LDA": 23.1, "HSE06-D3(BJ)": 5.4}, {"member": "GaSe-type GaInS₂ (S–In–Ga–S from the bottom)", "r²SCAN+rVV10": 0.5, "LDA": 27.1, "HSE06-D3(BJ)": 8.6}, {"member": "HfSe₂", "r²SCAN+rVV10": 33.4, "LDA": 37.3, "HSE06-D3(BJ)": 27.9}, {"member": "PtSe₂", "r²SCAN+rVV10": 82.6, "LDA": 119.1, "HSE06-D3(BJ)": 78.8}, {"member": "SnSe₂", "r²SCAN+rVV10": 6.4, "LDA": 18.5, "HSE06-D3(BJ)": 0.7}, {"member": "SnS₂", "r²SCAN+rVV10": 8.7, "LDA": 9.0, "HSE06-D3(BJ)": 3.5}, {"member": "ZrS₂", "r²SCAN+rVV10": 2.7, "LDA": 2.6, "HSE06-D3(BJ)": 2.7}], "agreement": {"margin": 1.0, "all methods": {"on_each_member's_sign": {"agree": 4, "disagree": 0, "too_close_to_tell": 4}, "on_each_pair's_order": {"agree": 17, "disagree": 9, "too_close_to_tell": 2}}, "LDA against r²SCAN+rVV10": {"on_each_member's_sign": {"agree": 6, "disagree": 0, "too_close_to_tell": 2}, "on_each_pair's_order": {"agree": 19, "disagree": 8, "too_close_to_tell": 1}, "mean_difference": 16.3, "mean_absolute_difference_as_percent_of_the_mean_size": 86.2, "mean_absolute_difference_in_changes_between_members_as_percent_of_their_mean_size": 60.2}, "HSE06-D3(BJ) against r²SCAN+rVV10": {"on_each_member's_sign": {"agree": 5, "disagree": 0, "too_close_to_tell": 3}, "on_each_pair's_order": {"agree": 19, "disagree": 7, "too_close_to_tell": 2}, "mean_difference": -1.7, "mean_absolute_difference_as_percent_of_the_mean_size": 26.6, "mean_absolute_difference_in_changes_between_members_as_percent_of_their_mean_size": 22.4}}}, {"quantity": "the barrier to sliding out of the lower hollow, in meV per cell"}, {"quantity": "the binding energy, in meV/Å²"}, {"quantity": "the spacing in the lower hollow, in Å", "methods_and_checks": ["Plane-wave PAW DFT in VASP, for free-standing layers with static nuclei, each in its method's own structure. Any values in HSE06 or the RPA are instead single points on the r²SCAN+rVV10 structures. Each layer's type of structure is assumed, and it may never have been made in that form. r²SCAN+rVV10's steps are 10% off measured ones in bilayers and 20% in thicker stacks, for BN and dichalcogenides. It puts MoS₂'s above those of WS₂, MoSe₂ and WSe₂, where the one study of all four puts it lowest. Barriers, binding energies and gaps weren't checked against measurements, and the one wall's width that was is 51% too large. "], "members": [{"member": "GaSe", "r²SCAN+rVV10": 3.212, "LDA": 3.003}, {"member": "GaSe-type GaInS₂ (S–Ga–In–S from the bottom)", "r²SCAN+rVV10": 3.088, "LDA": 2.888}, {"member": "GaSe-type GaInS₂ (S–In–Ga–S from the bottom)", "r²SCAN+rVV10": 3.126, "LDA": 2.924}, {"member": "HfSe₂", "r²SCAN+rVV10": 3.094, "LDA": 2.845}, {"member": "PtSe₂", "r²SCAN+rVV10": 3.06, "LDA": 2.685}, {"member": "SnSe₂", "r²SCAN+rVV10": 3.13, "LDA": 2.868}, {"member": "SnS₂", "r²SCAN+rVV10": 3.107, "LDA": 2.817}, {"member": "ZrS₂", "r²SCAN+rVV10": 3.035, "LDA": 2.8}], "agreement": {"margin": 0.005, "all methods": {"on_each_member's_sign": {"agree": 8, "disagree": 0}, "on_each_pair's_order": {"agree": 21, "disagree": 5, "too_close_to_tell": 2}}, "LDA against r²SCAN+rVV10": {"on_each_member's_sign": {"agree": 8, "disagree": 0}, "on_each_pair's_order": {"agree": 22, "disagree": 5, "too_close_to_tell": 1}, "mean_difference": -0.253, "mean_absolute_difference_as_percent_of_the_mean_size": 8.1, "mean_absolute_difference_in_changes_between_members_as_percent_of_their_mean_size": 107.1}}}, {"quantity": "the gap in the hollow that is lower in r²SCAN+rVV10, in eV", "methods_and_checks": ["Plane-wave PAW DFT in VASP, for free-standing layers with static nuclei, each in its method's own structure. Any values in HSE06 or the RPA are instead single points on the r²SCAN+rVV10 structures. Each layer's type of structure is assumed, and it may never have been made in that form. r²SCAN+rVV10's steps are 10% off measured ones in bilayers and 20% in thicker stacks, for BN and dichalcogenides. It puts MoS₂'s above those of WS₂, MoSe₂ and WSe₂, where the one study of all four puts it lowest. Barriers, binding energies and gaps weren't checked against measurements, and the one wall's width that was is 51% too large. "], "members": [{"member": "GaSe", "r²SCAN+rVV10": 1.808, "LDA": 1.429, "HSE06": 2.259}, {"member": "GaSe-type GaInS₂ (S–Ga–In–S from the bottom)", "r²SCAN+rVV10": 1.867, "LDA": 1.463, "HSE06": 2.327}, {"member": "GaSe-type GaInS₂ (S–In–Ga–S from the bottom)", "r²SCAN+rVV10": 2.014, "LDA": 1.607, "HSE06": 2.496}, {"member": "HfSe₂", "r²SCAN+rVV10": 0.851, "LDA": 0.247, "HSE06": 1.197}, {"member": "PtSe₂", "r²SCAN+rVV10": 1.49, "LDA": 1.146, "HSE06": 1.935}, {"member": "SnSe₂", "r²SCAN+rVV10": 1.044, "LDA": 0.624, "HSE06": 1.411}, {"member": "SnS₂", "r²SCAN+rVV10": 1.175, "LDA": 0.855, "HSE06": 1.68}, {"member": "ZrS₂", "r²SCAN+rVV10": 1.079, "LDA": 0.706, "HSE06": 1.541}]}]}